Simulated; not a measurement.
{"formula": "Cs2PbBr3F", "space_group": "Immm", "property": "refractive index and optical absorption", "method": {"name": "r²SCAN+rVV10 by independent particles, moved to HSE06's gap, without excitons, local fields, phonons or spin–orbit coupling", "program": "dft", "known_error": "In our tests on 54 crystals with direct gaps over 1.2 eV, it missed the refractive index measured below the gap by 3% on average, while Abbe numbers were about a quarter too high, and absorption near the edge was often only half the measured."}, "notes": ["If p, d or f levels of Pb form a band edge, spin–orbit coupling mixes them, which can shrink the spread between polarisations.", "The onsets share the error of HSE06's gap. In our tests on 56 compounds of Tl, Pb or Bi, HSE06 without spin–orbit coupling missed the measured gap by 0.5 eV on average, and was usually too wide.", "If this is a halide perovskite, its gap with the coupling is far too narrow: in our tests by 0.5 eV with germanium, and in static cubic cells by 1.1 to 2.1 with tin and 1.5 with lead.", "Coordinates of k are in the reciprocal axes of the conventional cell.", "The remaining notes are on the crystal's structure and ground state.", "Without spin–orbit coupling, the gap in r²SCAN+rVV10 of a halide of Tl or Pb is typically about 10% too narrow.", "With spin–orbit coupling a gap in r²SCAN+rVV10 is usually too narrow, so it needn't be nearer the real one than the gap without."], "caution": "Some of these results are doubtful; see the notes after them.", "values": {"refractive_index_at_long_wavelengths": 1.83, "electronic_permittivity": 3.36, "refractive_index_at_589_nm": 1.9, "refractive_index_at_589_nm_by_polarisation": {"along a": 1.74, "along b": 2.04, "along c": 1.91}, "birefringence_at_long_wavelengths": 0.217, "birefringence_at_589_nm": 0.292, "abbe_number": 15, "onset_of_direct_absorption_at_1_per_μm_eV": 3.26, "onset_above_band_gap_eV": 0.0, "onset_of_direct_absorption_at_10_per_μm_eV": 3.95, "direct_absorption_at_589_nm_per_μm": 0, "efficiency_of_an_ideal_solar_cell_0.5_μm_thick_by_direct_absorption_percent": 2.5}, "structure": {"cell": {"a": 4.744, "b": 5.906, "c": 18.714}, "sites": [["Cs", "4i", 0, 0, 0.3539], ["Pb", "2a", 0, 0, 0], ["Br", "2d", 0.5, 0, 0.5], ["Br", "4i", 0, 0, 0.1636], ["F", "2b", 0, 0.5, 0.5]], "relaxed_in": "r²SCAN+rVV10", "starting_structure": "a calculated one from the Alexandria database"}, "ground_state": {"method": "r²SCAN+rVV10", "program": "dft", "energy_above_hull_meV_per_atom": 63, "magnetic_order": "none"}, "notes_on_the_results": {"notes": ["Every transition is moved up by 0.43 eV, which makes the least direct gap 3.26 eV, as in HSE06. That is also its band gap.", "The transition across r²SCAN+rVV10's least direct gap, at the zone-boundary point k = (0.5, 0.5, 0), is allowed: its Kane energy 2|p|²/m is 5.04 eV, as a mean over polarisations (0.07 along a, 15 along b and 0.00 along c).", "Some polarisation reaches 1 per μm at 3.26 eV, and at 4.19 eV all of them do, a spread of 0.93 eV. By axis, it is first reached at 3.66 eV along a, 3.26 eV along b and 4.19 eV along c.", "Up to 10 eV, the mean ε₂, smoothed by 0.1 eV, has peaks of 1.6 at 4.3 eV, 3.9 at 5.6 eV, 3.2 at 6.2 eV and 3.4 at 9.1 eV.", "Spin–orbit coupling, which is left out, narrows the least direct gap by 0.73 eV, and may move the onsets by as much. The Abbe number would be lower, with the edge so near to blue light. A solar cell's efficiency could be far from this one."]}, "run_times": {"this_property": ["HSE06 single point with band energies (7 atoms, 40 k-points, bands at 3 k-points): 13 s on 16 vCPUs (Intel Xeon).", "r²SCAN+rVV10 single point with independent-particle optics (7 atoms, 72 k-points, 75 bands, k·p interpolation between the k-points): 39 s on 4 vCPUs (Intel Xeon).", "r²SCAN+rVV10 single point with independent-particle optics (7 atoms, 72 k-points, 1 k-point for the optics, 18 empty bands): 25 s on 4 vCPUs (Intel Xeon).", "Together these used 7.7 vCPU-minutes."]}}